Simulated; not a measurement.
{"formula": "BaMg3Pt", "space_group": "Pm-3m", "property": "Bader charges", "method": {"name": "r²SCAN, with Bader's analysis of the density", "program": "our DFT code", "known_error": "In our tests on over 100 crystals, our DFT code's and VASP's mean charges of an element differed by 0.01 e in the median, and by about 0.3 e at most, in perchlorates, where our DFT code's match a calculation with all the electrons."}, "notes": ["A Bader charge is not an oxidation state: in a salt it's usually smaller, and in an alloy it also counts how the atoms share the space.", "Our own script averages the atoms' charges, and gives any maximum of the density on a bond between two like atoms of a non-metal or metalloid to those atoms.", "Electrons between the atoms, as in an electride, count as an atom's unless the density has a maximum there.", "The values leave out spin–orbit coupling.", "The remaining notes are on the crystal's structure and ground state.", "r²SCAN can give a metal moments that are too large, or that the real one lacks, and can choose the wrong order."], "structure": {"cell": {"a": 5.151}, "sites": [["Ba", "1a", 0, 0, 0], ["Mg", "3c", 0, 0.5, 0.5], ["Pt", "1b", 0.5, 0.5, 0.5]], "relaxed_in": "r²SCAN", "starting_structure": "a calculated one from the Alexandria database"}, "values": {"mean_charges_e": {"Ba": 0.98, "Mg": 1.22, "Pt": -4.65}, "mean_basin_volumes_Å3": {"Ba": 33.3, "Mg": 12.0, "Pt": 67.3}}, "ground_state": {"method": "r²SCAN", "program": "our DFT code", "energy_above_hull_meV_per_atom": 33, "magnetic_order": "ferromagnetic"}, "run_times": {"this_property": ["Our DFT code, r²SCAN single point with Bader charges (5 atoms, 686 k-points, spin-polarised): 33 s on 4 vCPUs (AMD EPYC)."]}}